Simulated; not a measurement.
{"formula": "CsFeMo2O8", "space_group": "P-3m1", "property": "band gap and magnetic moments under pressure", "method": {"name": "r²SCAN+U (U = 2.5 eV on Fe and 2.7 eV on Mo), from cells of slightly less and more volume with the shape and atoms relaxed, at 0 K", "program": "dft", "known_error": "In our tests of r²SCAN on nine mostly stiff crystals without moments, the gap's dE/d ln V was on average 1.0 eV from the measured one and its dE/dP 7 meV per GPa, though a soft crystal's error per GPa can be many times that, and those tests say nothing of a magnet's slopes."}, "notes": ["The remaining notes are on the crystal's structure and ground state.", "In our tests on oxides, the gap in r²SCAN with a U missed measured ones by 0.5 eV on average, and was about as often too wide as too narrow.", "r²SCAN+U can choose the wrong magnetic order, or give one to a crystal that really has none."], "caution": "Some of these results are doubtful; see the notes after them.", "values": {"gap_slope_with_pressure_meV_per_GPa": 22.9, "gap_slope_with_log_volume_eV": -0.56, "least_direct_gap_slope_with_log_volume_eV": -0.6, "log_moment_slope_with_log_volume": 0.01, "hydrostatic_bulk_modulus_GPa": 24.4}, "structure": {"cell": {"a": 5.726, "c": 8.026}, "sites": [["Cs", "1a", 0, 0, 0], ["Fe", "1b", 0, 0, 0.5], ["Mo", "2d", "1/3", "2/3", 0.2856], ["O", "2d", "1/3", "2/3", 0.0708], ["O", "6i", 0.1626, 0.8374, 0.3535]], "relaxed_in": "r²SCAN+U (U = 2.5 eV on Fe and 2.7 eV on Mo)", "starting_structure": "a calculated one from the Materials Project"}, "ground_state": {"method": "r²SCAN+U", "program": "dft", "energy_above_hull_meV_per_atom": 0, "band_gap_eV": 2.91, "magnetic_order": "antiferromagnetic", "kind_of_order_is_decided_in_this_method": false}, "notes_on_the_results": {"notes": ["With 2% less and more volume (steps of 0.02 in ln V), and the shape and atoms relaxed, in the same magnetic order, the pressure changes by +0.54 and −0.43 GPa, which is a bulk modulus of 24.4 GPa. Each 1% of volume changes a by 0.08% and c by 0.84%.", "The r²SCAN+U gap changes by +12 meV when squeezed and by −11 meV when stretched, so dE/d ln V is −0.56 eV and dE/dP is 22.9 meV per GPa.", "The least direct gap changes by +12 meV when squeezed and by −11 meV when stretched, so its dE/d ln V is −0.60 eV and its dE/dP is 24.5 meV per GPa.", "The integral of the spin density's size, which is 0.41 μB per atom, changes by −0.02% when squeezed and by +0.02% when stretched, so d ln m/d ln V is 0.01.", "Its elastic constants didn't settle whether the structure is mechanically stable, and these results are for it with its symmetry kept.", "A slope of under 1 eV in the volume is within the method's error, so even its sign is unsure.", "The remaining notes are on the crystal's structure and ground state.", "The magnetic order is undecided, since the lowest states are too close to rank with confidence.", "The gap depends on the order: in r²SCAN+U and on the same k-points, another state, with a net moment of 5.0 μB per formula unit, has a gap that is 0.20 eV narrower."]}, "run_times": {"this_property": ["r²SCAN+U relaxation in a fixed cell, 7 runs (24 atoms, 96 k-points, spin-polarised): from 32 s (2 steps) to 2.2 min (6 steps) on 16 vCPUs, summing to 7.5 min.", "r²SCAN+U single point with band energies, 3 runs (24 atoms, 96 k-points, bands at 49 k-points, spin-polarised): 32 s each on 16 vCPUs (AMD EPYC), summing to 96 s.", "Together these used 2.4 vCPU-hours."]}}